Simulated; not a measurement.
{"step": "SiF3CH3* → SiF2CH3* + F*", "face": "TaSi₂(10-12)", "about": "Part of a network of reactions for the thermal atomic layer deposition of TaSi2 on itself. The slab was cut from the crystal at rev-vdW-DF2's lattice (a = 4.800, c = 6.586 Å), and is 7.6 Å thick, with its lowest 52% of atoms held and Si outermost. In rev-vdW-DF2 it had the lowest surface energy of 24 endings of 6 low-index faces that aren't polar, each in its smallest cell, at chemical potentials midway between those of the film's equilibria with its two neighbouring solids. In rev-vdW-DF2's tests of this slab with Cl, CO and an adatom, a finer k-mesh than the energies' moved an energy of adsorption by up to 0.009 eV (0.6%), a wider cell (where the site was the same) by 0.01 eV (0.7%), and more held layers by 0.06 eV (3.8%), where the percentages are of those energies' mean size.", "method": "Plane-wave PAW DFT in our DFT code. rev-vdW-DF2 made the structures and vibrations, from starts that learned potentials proposed, and r²SCAN+rVV10, optB88-vdW and RPBE are single points on those structures. optB88-vdW is close kin to rev-vdW-DF2, so their agreement shows little, and RPBE has no dispersion, so it binds large fragments too weakly. A star marks what is adsorbed. Each fragment is alone in its cell on a clean face, where a film that grows is crowded and rough. Energies are electronic, with no zero-point energy unless they say so. The slab is Ta27Si60, with its lowest 45 atoms held, in a cell of 1.53 nm² by 25 Å, with a dipole correction. Its k-mesh is 2×2 shifted for structures and 3×3 shifted for energies, which are extrapolated from a Gaussian smearing of 0.2 eV. Each energy had a search for lower electronic states. rev-vdW-DF2's also tested for a magnet, and the other methods have spin only where it found one. Wavenumbers are with the slab held still, so by the reduced mass the stretch of a bond to one of its atoms is too low, by up to about half where that atom is much the lighter. Reactants and products are each at their lowest found, and apart, from runs that aren't among those timed here. For a metal complex that any cycle doses, a whole silane, H2, O2, O3 and N2O, that is only among the forms in which it lands from the gas. Free molecules and solids were relaxed in rev-vdW-DF2 too, in cells and meshes of their own, and each method has one cutoff for them and the slab. Atoms count as bonded within 1.22 times the sum of their covalent radii plus 0.1 Å, and hollows of different stacking aren't told apart.", "search": "The learned potential PET-MAD began 18 scans and 40 guesses with the bonds half made, and refined the lowest, which it also tried at 24 other places. Another learned potential climbed from 32 copies of the lowest tops. DFT tried 3 of the lowest paths, and a lower one may exist. Moves between sites and conformers are taken to be faster than the step. One calculator jumped between all these structures, which is the likely cause of any warning on its trajectory's energy.", "known_errors": ["Against 15 barriers of small molecules on Ru, Rh, Ir and NiAl, derived from measurements (three are those of functionals that match molecular beams, one of them RPBE), the mean absolute error was 0.41 eV (46% of the mean size) in rev-vdW-DF2, 0.50 (55%) in r²SCAN+rVV10, 0.35 (39%) in optB88-vdW and 0.16 (18%) in RPBE. On average rev-vdW-DF2 put the 7 from the gas 0.56 eV (77%) too low, the 5 splittings on the surface 0.29 eV (31%) too low and the 3 recombinations 0.28 eV (22%) too high. In rev-vdW-DF2, 29 differences between them of over 0.2 eV (0.87 on average) were 58% off, and 86% had the right sign. So rev-vdW-DF2 missed our pass mark (0.2 eV and 25%, with differences under 50% off and 85% right in sign). RPBE met it. Trends between faces are barely tested. No measured case had a halogen, a precursor or a large ligand, or was on Mo or a silicide.", "A random 162 steps were searched again on PET-MAD alone, about three times as hard and from another seed. In rev-vdW-DF2 its top was over 0.1 eV lower (about 14% of a typical barrier) in 24, and that much higher in 11. Only 10 of the lower ones were converged saddles that lead to the products, and those were at most 0.5 eV lower.", "As a test of the program alone, VASP made r²SCAN+rVV10 single points on the same structures for 1099 steps of smaller fragments without spin. Its barriers differed from our DFT code's by a mean 0.004 eV (0.6% of their mean size), and by at most 0.03."], "outcome": "The top is a saddle that was converged on DFT's forces, with a negative curvature along its mode. DFT relaxations from its two sides gave the structures before and after it. Those could stop at 0.05 eV/Å, so either may be a shelf and no true minimum.", "top_above_the_reactants_eV": {"rev-vdW-DF2": 0.85, "r²SCAN+rVV10": 0.86, "optB88-vdW": 0.87, "RPBE": 1.12, "range": "0.27 eV, 29% of their mean size (0.02 eV without RPBE)"}, "top_above_the_free_molecule_eV": {"rev-vdW-DF2": 0.54, "r²SCAN+rVV10": 0.52, "optB88-vdW": 0.46, "RPBE": 1.2, "range": "0.74 eV, 109% of their mean size (0.08 eV without RPBE)", "signs": "agree"}, "reaction_energy_eV": {"rev-vdW-DF2": 0.05, "r²SCAN+rVV10": 0.04, "optB88-vdW": 0.05, "RPBE": 0.21, "range": "0.17 eV, of values near zero (0.01 eV without RPBE)", "signs": "agree"}, "rates": {"about": "By transition-state theory, at kT/h over the highest in free energy of the top and the two sides, with no tunnelling, diffusion or count of equivalent paths. Where two fragments meet, a constant is per site, and is to be multiplied by both coverages. The adsorbate's atoms vibrate harmonically on a rigid slab, with imaginary modes and those under 50 cm⁻¹ raised to that, which understates the entropy of what is loosely bound.", "°C": [200, 300, 400], "forward": {"rev-vdW-DF2_zero_point_change_to_the_top_eV": -0.03, "rev-vdW-DF2_prefactor_over_the_top_at_300_°C_per_s": "4.2e+11", "log10_rate_constant_per_s": {"rev-vdW-DF2": [2.9, 4.4, 5.5], "r²SCAN+rVV10": [2.8, 4.4, 5.5], "optB88-vdW": [2.7, 4.3, 5.4], "RPBE": [0.0, 2.1, 3.5], "range": [2.9, 2.3, 2.0], "range_without_RPBE": [0.2, 0.1, 0.1]}}, "backward": {"rev-vdW-DF2_zero_point_change_to_the_top_eV": 0.0, "rev-vdW-DF2_prefactor_over_the_top_at_300_°C_per_s": "1.9e+12", "log10_rate_constant_per_s": {"rev-vdW-DF2": [3.8, 5.2, 6.3], "r²SCAN+rVV10": [3.6, 5.1, 6.2], "optB88-vdW": [3.6, 5.1, 6.2], "RPBE": [2.6, 4.3, 5.5], "range": [1.2, 0.9, 0.8], "range_without_RPBE": [0.2, 0.1, 0.1]}}, "from_the_gas": {"about": "Of an ideal gas that is trapped at every collision, and then either leaves or takes this step, on 15 sites a nm².", "collisions_per_site_and_s_at_10_Pa": [8100.0, 7300.0, 6800.0], "log10_chance_per_collision": {"rev-vdW-DF2": [-9.7, -8.5, -7.7], "r²SCAN+rVV10": [-9.5, -8.4, -7.5], "optB88-vdW": [-8.9, -7.9, -7.2], "RPBE": [-16.8, -14.4, -12.7], "range": [7.9, 6.5, 5.5], "range_without_RPBE": [0.8, 0.6, 0.5]}}}, "in_rev-vdW-DF2": {"apart": {"SiF3CH3*": "no bond to the slab", "SiF2CH3*": "Si to 1 Si", "F*": "F to 1 Si"}, "along_the_path": {"before": {"eV_against_the_top_on_the_structures_mesh": -0.77, "parting_Si5–F7_Å": 1.59, "bonded": "no bond to the slab"}, "top": {"eV_against_the_top_on_the_structures_mesh": 0.0, "parting_Si5–F7_Å": 1.79, "bonded": "Si to 1 Si; F to 1 Ta"}, "after": {"eV_against_the_top_on_the_structures_mesh": -0.44, "parting_Si5–F7_Å": 2.86, "bonded": "Si to 1 Si; F to 1 Ta"}}, "at_the_top": {"bonds_to_the_slab_Å": {"Si5–Si(s)": [2.6], "F7–Ta(s)": [2.24]}, "own_bonds_Å": {"C1–H2": 1.1, "C1–H3": 1.1, "C1–H4": 1.1, "C1–Si5": 1.86, "Si5–F6": 1.65, "Si5–F7": 1.79, "Si5–F8": 1.61}, "bader_charge_e": -0.33, "bader_charges_e": {"C1": -0.73, "H2": 0.03, "H3": 0.04, "H4": 0.02, "Si5": 2.87, "F6": -0.86, "F7": -0.86, "F8": -0.84}, "work_function_eV": {"clean": 4.94, "with_it": 5.27}, "d_band_centre_of_the_bonded_atoms_when_clean_eV": 0.62, "largest_move_of_a_slab_atom_Å": 0.17, "wavenumbers_cm-1": "88i 19 54 66 72 121 127 197 240 292 345 405 442 675 741 766 817 842 1243 1398 1402 2948 3022 3033", "structure_Å": "C1 0.00 0.00 2.96; H2 0.02 1.06 2.66; H3 0.07 -0.07 4.05; H4 0.87 -0.51 2.52; Si5 -1.58 -0.81 2.42; F6 -1.41 -2.44 2.63; F7 -2.40 0.50 1.52; F8 -2.72 -0.65 3.55; Si(s) -1.16 -1.58 -0.03; Ta(s) -2.78 0.44 -0.69"}}, "notes": ["SiF3CH3* is taken as it lands from the gas, with no full bond from its Si to the slab. A form with one may be much lower, and may be the one in which it lands on another face."], "run_times": ["a search for a fragment's poses with the learned potential PET-MAD (95 atoms): 741 s on 16 vCPUs (AMD EPYC).", "a search for a step's saddles with the learned potential PET-MAD (95 atoms): 1,883 s on 16 vCPUs (Intel Xeon).", "rev-vdW-DF2 search for a saddle and its ends in our DFT code, with the learned potential PET-MAD choosing the steps (95 atoms): 1,372 s on 16 vCPUs (AMD EPYC).", "rev-vdW-DF2 relaxation of a slab in our DFT code (87 atoms): 36 s on 16 vCPUs (AMD EPYC).", "rev-vdW-DF2 single point on a slab in our DFT code, with a search for lower electronic states, 3 runs (87 to 95 atoms): 24 to 328 s each on 16 vCPUs (AMD EPYC).", "r²SCAN+rVV10 single point on a slab in our DFT code, with a search for lower electronic states, 2 runs (87 to 95 atoms): 135 to 258 s each on 16 vCPUs (AMD EPYC).", "optB88-vdW single point on a slab in our DFT code, with a search for lower electronic states, 2 runs (87 to 95 atoms): 43 to 231 s each on 16 vCPUs (AMD EPYC, Intel Xeon).", "RPBE single point on a slab in our DFT code, with a search for lower electronic states, 2 runs (87 to 95 atoms): 48 to 82 s each on 16 vCPUs (AMD EPYC, Intel Xeon).", "searches for saddles and their ends with a learned potential, and not DFT (95 atoms): 25 s on one shared H100.", "rev-vdW-DF2 force constants of an adsorbate by finite differences in our DFT code, 2 runs (95 atoms): 415 to 572 s each on 16 vCPUs (AMD EPYC)."]}